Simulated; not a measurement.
{"formula": "Bi8Te6.75Se2.25", "space_group": "R-3m", "property": "random alloy", "of": {"alloy": "Bi8(Te1-xSex)9", "x": 0.25}, "method": {"name": "r²SCAN+rVV10 on a special quasirandom cell of 68 atoms, at 0 K and without the entropy of mixing; the gap is HSE06's without spin–orbit coupling, self-consistent on one k-point, plus what a dense mesh adds in the end members, and with degenerate band edges averaged", "program": "The DFT code, and icet 4.0 for the arrangement", "known_error": "In our tests HSE06 closed several narrow gaps, of up to 0.3 eV, and an optical one of 0.75 eV. A zero can also be false where the real crystal has a lower symmetry."}, "notes": ["The distances are means over each shared site's 3 or 6 nearest atoms.", "Se could take 5 kinds of site, and which it prefers wasn't sought.", "The formation energy is relative to rhombohedral Bi, trigonal Se and trigonal Te."], "values": {"band_gap_eV": 0, "band_gap_with_spin_orbit_eV": null, "bowing_at_this_x_eV": null, "mixing_energy_meV_per_atom": 6.4, "interaction_parameter_eV_per_shared_site": 0.065, "formation_energy_eV_per_atom": -0.269, "density_g_per_cm3": 7.86, "volume_Å3_per_atom": 33.68, "volume_above_vegards_law_percent": 0.2, "mean_nearest_neighbour_distances_Å": {"Bi–Te": 3.15, "Bi–Se": 3.01}}, "structure": {"cell": {"a": 4.353, "c": 104.664}, "sites": [["Bi", "6c", 0, 0, 0.1169], ["Bi", "6c", 0, 0, 0.1747], ["Bi", "6c", 0, 0, 0.3525], ["Bi", "6c", 0, 0, 0.412], [{"Te": 0.75, "Se": 0.25}, "3a", 0, 0, 0], [{"Te": 0.75, "Se": 0.25}, "6c", 0, 0, 0.0628], [{"Te": 0.75, "Se": 0.25}, "6c", 0, 0, 0.2355], [{"Te": 0.75, "Se": 0.25}, "6c", 0, 0, 0.2983], [{"Te": 0.75, "Se": 0.25}, "6c", 0, 0, 0.4663]], "relaxed_in": "r²SCAN+rVV10", "starting_structure": "one between the relaxed Bi8Te9 and Bi8Se9, both begun in the structure of Bi8Te9, which is a calculated one from the Materials Project"}, "ground_state": {"method": "r²SCAN+rVV10", "program": "dft", "energy_above_hull_meV_per_atom": 20}, "notes_on_the_results": {"notes": ["A gap of under 0.05 eV is given as none.", "The gap with spin–orbit coupling has no value, since the coupling was calculated in r²SCAN+rVV10, whose gap is too small here, beside the coupling's strength in these elements, for its change to be carried over safely to HSE06.", "The bowing has no value, since Bi8Te9 has no gap in this structure.", "Bi8Se9 has no gap in this structure.", "Among measured and predicted phases the hull is of Bi2Te2Se (R-3m), Bi4Te3 (R-3m) and Bi, and lies 14 meV per atom below the end members in this structure, from which the mixing energy is taken.", "The structure is the supercell's average, in Bi8Te9's symmetry, and the atoms lie up to 0.22 Å from its sites. A learned potential took the relaxation's first steps, and DFT finished it."]}, "run_times": {"this_property": ["r²SCAN+rVV10 single point, 2 runs (17 atoms): 6 s (49 k-points, light settings) and 12 s (25 k-points, spin-polarised) on 4 vCPUs (AMD EPYC).", "r²SCAN+rVV10 single point (17 atoms, 49 k-points, spin-polarised, light settings): 5 s on 16 vCPUs (AMD EPYC).", "r²SCAN+rVV10 relaxation, 2 runs (17 atoms): 10 s (49 k-points, 7 steps) and 11 s (100 k-points, 5 steps) on 16 vCPUs (AMD EPYC).", "r²SCAN+rVV10 single point with band energies, 4 runs: from 8 s (17 atoms, 49 k-points, bands at 15 k-points) to 4.2 min (68 atoms, 1 k-point, bands at 16 k-points) on 16 vCPUs, summing to 4.7 min.", "r²SCAN+rVV10 single point with band energies (17 atoms, 4 k-points, bands at 8 k-points): 28 s on 4 vCPUs (Intel Xeon).", "r²SCAN+rVV10 single point with density of states (17 atoms, 49 k-points, 392-point k-mesh for the density of states): 21 s on 16 vCPUs (AMD EPYC).", "r²SCAN+rVV10+SOC single point with density of states (17 atoms, 49 k-points, 392-point k-mesh for the density of states): 39 s on 16 vCPUs (AMD EPYC).", "r²SCAN+rVV10+SOC single point with band energies, 2 runs: 28 s (17 atoms, 49 k-points, bands at 10 k-points) and 5.0 min (68 atoms, 1 k-point, bands at 2 k-points) on 16 vCPUs.", "r²SCAN+rVV10+SOC single point with band energies (17 atoms, 4 k-points, bands at 8 k-points): 60 s on 4 vCPUs (Intel Xeon).", "The learned potential PET-MAD, first guess at the structure, which DFT may not use (17 atoms): 14 s on 4 vCPUs (Intel Xeon).", "r²SCAN+rVV10 single point, 3 runs (17 atoms, 49 k-points, spin-polarised): from 9 s to 12 s on 16 vCPUs (AMD EPYC), summing to 32 s.", "r²SCAN+rVV10 single point, 3 runs (17 atoms): from 12 s (49 k-points, light settings) to 21 s (32 k-points) on 4 vCPUs (AMD EPYC), summing to 52 s.", "r²SCAN+rVV10 relaxation, 5 runs: from 11 s (17 atoms, 49 k-points, 4 steps) to 2.3 min (68 atoms, 2×2×2 k-mesh, 6 steps) on 16 vCPUs (AMD EPYC), summing to 3.1 min.", "r²SCAN+rVV10 single point with band energies, 5 runs (17 atoms, 64 k-points): from 8 s (bands at 13 k-points) to 56 s (bands at 182 k-points) on 16 vCPUs (AMD EPYC), summing to 1.8 min.", "The learned potential PET-MAD, relaxations of the shaken end members, with the choice of their supercell (68 atoms): 85 s on 4 vCPUs (AMD EPYC).", "HSE06 single point with band energies, 2 runs (17 atoms, 49 k-points, bands at 8 k-points): 72 to 93 s each on 32 vCPUs (Intel Xeon).", "HSE06 single point with band energies (17 atoms, 4 k-points, bands at 8 k-points): 3.3 min on 16 vCPUs (Intel Xeon).", "icet and the learned potential PET-MAD, search for a special quasirandom structure, and its relaxation to start DFT from (68 atoms): 38 s on 4 vCPUs (Intel Xeon).", "HSE06 single point with unfolded bands, 2 runs (68 atoms, 1 k-point): 27 min (bands at 2 k-points) and 34 min (bands at 4 k-points) on 60 vCPUs (Intel Xeon).", "Together these used 69 vCPU-hours.", "Of these, the runs added for a random alloy's supercell (methods run: r²SCAN+rVV10, a learned potential, HSE06, r²SCAN+rVV10+SOC) used 69 vCPU-hours.", "A calculation may also rest on runs that weren't added for it.", "Its runs, timed or not, include those on its pure end members."]}}